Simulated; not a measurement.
{"formula": "CoNi2", "space_group": "C2/m", "property": "relaxed structure and formation energy", "method": {"name": "r²SCAN", "program": "dft", "known_error": "On magnetic metals in our tests, it missed measured formation enthalpies by 0.08 eV per atom and volumes by 2% on average. Its competing phases and elements may have used any of our builds. Put on one zero, their energies agreed within 0.13 meV per atom in nine of ten, but about one magnetic run in fifty ended in another state."}, "notes": ["A learned potential took the relaxation's first steps, and DFT finished it. No distortion of lower symmetry was looked for, except any that an order of spins or orbitals brings, so the crystal may be unstable against one.", "The hull is built from a list of measured and predicted phases of these elements, in the same method. Most of those were relaxed by a learned potential and then loosely by DFT, which in a few left the potential's cell as it was.", "In our tests the cohesive energies of 22 transition metals missed by 0.4 eV per atom on average, and a compound carries its elements' errors in proportion.", "The states at the Fermi level are averaged over about 0.1 eV.", "A label such as Ni1 counts that element's sites, in the structure's order.", "The formation energy is relative to ferromagnetic fcc Co (lower in r²SCAN than its usual form) and ferromagnetic fcc Ni.", "r²SCAN puts the magnetic metals Cr, Fe and Co too low in energy beside many of their compounds, so one that has been made can seem unstable, most of all where that element is among its competing phases. In our tests, the formation energies of CoSb, Co₂P, Zr₂Co, HfCo₂, FeGe, FeSi and Cr₃Si lay about 0.1 to 0.2 eV per atom above measured ones, but those of Pt's alloys with Cr or Fe (CrPt₃, FePt, FePt₃ and Fe₃Pt) lay about as far below.", "r²SCAN can give a metal moments that are too large, or that the real one lacks, and can choose the wrong order."], "values": {"formation_energy_eV_per_atom": 0.011, "energy_above_hull_meV_per_atom": 28, "cohesive_energy_eV_per_atom": 4.67, "band_gap_eV": 0.0, "states_at_fermi_level_per_eV_per_atom": 0.98, "unenhanced_sommerfeld_coefficient_mJ_per_K2_per_mol_of_atoms": 2.31, "density_g_per_cm3": 9.24, "volume_Å3_per_atom": 10.56, "magnetic_order": "ferromagnetic", "kind_of_order_is_decided_in_this_method": true, "net_moment_μB_per_formula_unit": 3.27, "dimensions_of_bonding": 3, "is_polar": false, "nearest_neighbours_Å": {"Ni–Ni": 2.44, "Co–Co": 2.45, "Co–Ni": 2.45}, "neighbours": {"Co": "3 Co (2 at 2.45 and 1 at 2.48 Å) and 9 Ni (1 at 2.45, 4 at 2.46 and 4 at 2.47 Å) [cuboctahedron]", "Ni1": "6 Co (2 at 2.45 and 4 at 2.46 Å) and 6 Ni at 2.47 Å [cuboctahedron]", "Ni2": "8 Ni (2 at 2.45, 4 at 2.46 and 2 at 2.47 Å) and 4 Co at 2.47 Å [cuboctahedron]", "Ni3": "8 Ni at 2.44 to 2.48 Å and 4 Co (2 at 2.46 and 2 at 2.47 Å) [cuboctahedron]"}, "lowest_mixture_of_other_formulas": [{"formula": "CoNi", "space_group": "Pmma", "share_of_atoms": 0.571, "formation_energy_eV_per_atom": -0.024, "structure_is_from": "our own calculations"}, {"formula": "CoNi8", "space_group": "I4/mmm", "share_of_atoms": 0.429, "formation_energy_eV_per_atom": -0.007, "structure_is_from": "Alexandria"}], "energy_above_that_mixture_meV_per_atom": 28}, "structure": {"cell": {"a": 4.246, "b": 7.381, "c": 4.279, "beta": 109.05}, "sites": [["Co", "4g", 0, 0.3322, 0], ["Ni", "2a", 0, 0, 0], ["Ni", "2d", 0, 0.5, 0.5], ["Ni", "4h", 0, 0.168, 0.5]], "relaxed_in": "r²SCAN", "before_relaxation": {"source": "a calculated one from the Alexandria database", "space_group": "C2/m", "cell": {"a": 4.303, "b": 7.436, "c": 4.32, "beta": 109.28}, "sites": [["Co", "4g", 0, 0.3331, 0], ["Ni", "2a", 0, 0, 0], ["Ni", "2d", 0, 0.5, 0.5], ["Ni", "4h", 0, 0.1682, 0.5]]}}, "notes_on_the_results": {"notes": ["Another structure of this formula, one from Alexandria in space group Immm, lies 23 meV per atom below the crystal. That structure has a formation energy of −0.011 eV per atom and 10.6 Å³ per atom, and is listed with 3 atoms in its primitive cell. On its own mesh of k-points, that structure's gap is zero in r²SCAN."]}, "run_times": {"relaxation_and_ground_state": ["The learned potential PET-OMat, first guess at the structure, which DFT may not use (6 atoms): 7 s on 4 vCPUs (AMD EPYC).", "r²SCAN single point, 13 runs (6 atoms): from 15 s (135 k-points, spin-polarised) to 59 s (9×9×9 k-mesh, spin-polarised, light settings) on 4 vCPUs (Intel Xeon), summing to 7.4 min.", "r²SCAN single point, 25 runs (spin-polarised): from 9 s to 51 s (both of those: 12 atoms, 384 k-points, light settings) on 16 vCPUs, summing to 12 min.", "r²SCAN relaxation, 6 runs (spin-polarised): from 17 s (12 atoms, 300 k-points, 6 steps) to 1.7 min (12 atoms, 315 k-points, 12 steps) on 16 vCPUs, summing to 4.7 min.", "r²SCAN single point, with its SCF unconverged (6 atoms, 9×9×9 k-mesh, spin-polarised, light settings): 10 min on 4 vCPUs (Intel Xeon).", "r²SCAN single point (6 atoms, 9×9×9 k-mesh, spin-polarised, light settings): 57 s on 16 vCPUs (AMD EPYC).", "r²SCAN single point with band energies, 2 runs (6 atoms, 1,470 k-points, bands at 457 k-points, spin-polarised): 16 to 34 s each on 16 vCPUs.", "Together these used 6.0 vCPU-hours."]}}